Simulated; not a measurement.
{"formula": "ZrSnSi2O7", "space_group": "C2", "property": "Pockels effect", "method": {"name": "r²SCAN perturbation theory for χ⁽²⁾, the Raman tensors, the Born charges and the vibrations at Γ, in a clamped cell at 0 K and at low optical frequency", "program": "The DFT code, with our own scripts for combining those by Veithen, Gonze and Ghosez's formula", "known_error": "The error of these figures isn't known, since our tests against measurement counted no such run."}, "notes": ["Where a cation has a lone pair, as Pb, Bi and Sn can, r²SCAN can greatly overstate the polar distortion, as it did in PbTiO₃ and Sn₂P₂S₆.", "The values leave out spin–orbit coupling.", "The remaining notes are on the crystal's structure and ground state.", "The gap in r²SCAN is typically 20 to 30% too narrow, by our tests."], "values": {"largest_r_pm_per_V": null, "largest_n3r_pm_per_V": null, "largest_n3r_over_the_permittivity_along_the_field_pm_per_V": null}, "structure": {"cell": {"a": 7.02, "b": 8.729, "c": 4.664, "beta": 100.35}, "sites": [["Zr", "2a", 0, 0, 0], ["Sn", "2a", 0, 0.3923, 0], ["Si", "4c", 0.2116, 0.6828, 0.4285], ["O", "2b", 0, 0.6304, 0.5], ["O", "4c", 0.1375, 0.1949, 0.2633], ["O", "4c", 0.1836, 0.8407, 0.2375], ["O", "4c", 0.2082, 0.0462, 0.7556]], "relaxed_in": "r²SCAN", "starting_structure": "a calculated one from the Open Quantum Materials Database"}, "ground_state": {"method": "r²SCAN", "program": "dft", "energy_above_hull_meV_per_atom": 100, "magnetic_order": "none"}, "notes_on_the_results": {"notes": ["This run failed a check, so its figures are only in these notes, as calculated, and aren't given as values. The clamped permittivity, which follows the same vibrations, rests on a polar vibration so soft, at 38 cm⁻¹, that a small error in the forces would change it by more than a fifth. That vibration's kinetic energy is 58% Sn and 31% O. The polar vibrations' springs are so weak, above all that of the one at 38 cm⁻¹, that an error of 0.06 eV/Å² in the force constants could change the result by more than a quarter.", "The electrons' response keeps r²SCAN's own gap, which is about 3.5 eV on its k-mesh, though a mesh can miss the band edges. The cell is clamped, as above its acoustic resonances, so the part that a piezoelectric strain adds is left out.", "r in pm/V, with its electrons' and its ions' parts in brackets, and x along a, y along b and z normal to both: r₄₁ = +22.3 (+0.46, +21.8), r₆₁ = −14.9 (+0.35, −15.3), r₂₂ = −7.04 (−1.69, −5.35), r₄₃ = −3.18 (−0.40, −2.78), r₁₂ = −2.41 (+0.33, −2.74), r₃₂ = −2.27 (−0.43, −1.83), and the other independent entries are smaller.", "The largest coefficient for any polarisation of the light and direction of the field is 27.4 pm/V, for light polarised at θ = 54° from z and φ = 119° from x, and a field at θ = 83° from z and φ = 171° from x. The clamped permittivity along that field is 98.2.", "Of that coefficient, taken as positive, the electrons give +0.44 pm/V and the ions +27.0. The ions' largest part comes from the vibration at 38 cm⁻¹ (+24.8 pm/V, with its kinetic energy 58% on Sn and 31% on O). An assumed error of 0.06 eV/Å² in the force constants could change the largest r by about 7.54 pm/V.", "The electrons' refractive index n at low frequency is 1.903 for light polarised at θ = 1° from z and φ = 0° from x; 1.984 along b; 2.042 at θ = 89° from z and φ = 180° from x (x lies along a, and z is normal to a and b). A field E changes the refractive index n by −n³rE/2.", "The product n³r reaches 209 pm/V, for about the same light and field as r.", "The ratio of n³r to the clamped permittivity along the field reaches 4.59 pm/V, for light polarised at θ = 62° from z and φ = 113° from x, and a field at θ = 54° from z and φ = 104° from x. There n is 1.973, the clamped permittivity is 18.2, and r is 10.9 pm/V, of which the electrons give +1.37 pm/V and the ions +9.50. The ions' largest part comes from the vibration at 38 cm⁻¹ (+6.01 pm/V, with its kinetic energy 58% on Sn and 31% on O). An assumed error of 0.06 eV/Å² in the force constants could change the r in the largest n³r over the permittivity by about 1.89 pm/V."]}, "run_times": {"this_property": ["r²SCAN DFPT Raman tensors and χ⁽²⁾ with their ground state (11 atoms, 36 k-points, 80-point k-mesh for the density and further k-points of its own for the field's response): 1.9 min on 16 vCPUs (Intel Xeon).", "r²SCAN DFPT Γ-point phonons, permittivity and Born charges with their ground state (11 atoms, 75 k-points, further k-points of its own for the field's response): 45 s on 16 vCPUs (Intel Xeon).", "Together these used 42 vCPU-minutes."]}}